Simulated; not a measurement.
{"formula": "SrAuAl6", "space_group": "P4/mmm", "property": "phonon-limited electrical resistivity", "method": {"name": "Harmonic phonons and their coupling to the electrons by linear response in PBEsol, with spin–orbit coupling, and then the Boltzmann equation, whose result our own script scales to the converged plasma energy", "program": "dft", "known_error": "In our tests on 16 heavy metals it gave 0.6 to 1.3 times the measured resistivities, and typically 0.85 times."}, "notes": ["The mesh of phonons stands for a supercell 12 Å wide. The electrons' smearing of 0.4 eV, with which the phonons were calculated, can hide a weak charge-density wave. For the sums over the Fermi surface, the phonons and their coupling were interpolated onto a much denser mesh.", "The resistivity that is given without an axis is the inverse of the conductivity's mean over directions, the mean free path is a mean too, and the plasma energy a root mean square.", "In our tests on 19 superconductors, which were without spin–orbit coupling, λ in PBEsol missed the value inferred from experiment by a factor of 1.4 on average.", "It's in PBEsol since we don't run r²SCAN's linear response with spin–orbit coupling."], "caution": "Some of these results are doubtful; see the notes after them.", "values": {"resistivity_300K_microohm_cm": 16, "resistivity_by_axis_300K_microohm_cm": {"a": 14, "c": 23}, "resistivity_rise_300K_percent_per_K": 0.38, "resistivity_77K_microohm_cm": 2.1, "resistivity_of_8nm_wire_along_best_of_three_axes_300K_microohm_cm": 42, "current_weighted_mean_free_path_300K_nm": 15, "drude_lifetime_300K_fs": 18, "electronic_thermal_conductivity_by_wiedemann_franz_300K_W_per_m_K": 46, "plasma_energy_eV": 4.2, "plasma_energy_by_axis_eV": {"a": 4.4, "c": 3.6}, "root_mean_square_fermi_speed_1e6_m_per_s": 0.76, "states_of_both_spins_at_fermi_level_per_eV_per_atom": 0.23, "electron_phonon_coupling_lambda": 0.25, "transport_electron_phonon_coupling": 0.25, "phonon_energy_below_which_half_of_the_transport_coupling_lies_meV": 21, "phonon_energy_below_which_half_of_the_resistivity_at_77K_lies_meV": 10}, "structure": {"cell": {"a": 4.348, "c": 8.641}, "sites": [["Sr", "1a", 0, 0, 0], ["Au", "1b", 0, 0, 0.5], ["Al", "2h", 0.5, 0.5, 0.1512], ["Al", "4i", 0, 0.5, 0.3302]], "relaxed_in": "r²SCAN", "starting_structure": "a calculated one from the Open Quantum Materials Database"}, "ground_state": {"method": "r²SCAN", "program": "dft", "energy_above_hull_meV_per_atom": 5, "magnetic_order": "none"}, "notes_on_the_results": {"notes": ["The values aren't for the structure given, but for the one to which it relaxes again in PBEsol without spin–orbit coupling, where its volume is 1.3% smaller.", "In μΩ cm, the resistivity is 1207 times the transport coupling, λ_tr, over the square of the plasma energy in eV, times 0.92 for how fully 300 K excites the phonons, and times 1.01 for the rest: the current favours the states that scatter least, and the bands change within kT of the Fermi level. The rise with temperature and the value at 77 K are by Ziman's formula, which at 77 K lay 10 to 80% above the full Boltzmann equation in our tests.", "The wire is a square one along a, the best of three directions at right angles, whose walls scatter every electron diffusely. Wires in other directions may differ: in our two tests on cubic metals, they gave up to 7% more in NiAl, and about twice as much in ReO₃.", "The mean free path isn't scaled to the converged plasma energy, and its convergence with the mesh for the Fermi surface wasn't checked. With an eighth of the points on the mesh for the Fermi surface, the resistivity comes out 2% lower, and changes by up to 3% along single directions, and the wire's differs by 1%. The full mesh's density of states is within 3% of the converged one. The phonons' own mesh wasn't refined. At q = (0, 0, 0.5), q = (0.5, 0, 0.5) and q = (0.5, 0.5, 0.5) in the reciprocal axes of the cell that is given, where a distortion would double the primitive cell, the phonons are merely interpolated, so an instability there could be missed."]}, "run_times": {"this_property": ["PBEsol single point, 2 runs (8 atoms): 5 s (64 k-points) and 8 s (512 k-points) on 4 vCPUs (Intel Xeon).", "PBEsol relaxation (8 atoms, 216 k-points, 5 steps): 8 s on 4 vCPUs (Intel Xeon).", "PBEsol+SOC DFPT electron–phonon coupling with its ground state, Boltzmann resistivity and Eliashberg equations (8 atoms, 216 k-points, 8-point q-mesh, 4,096-point fine k- and q-mesh): 56 min on 60 vCPUs (Intel Xeon).", "Together these used 56 vCPU-hours."]}}